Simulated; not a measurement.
{"formula": "MgHg4Se5", "space_group": "I-4m2", "property": "orbital make-up of the electronic states", "method": {"name": "r²SCAN+rVV10, with Löwdin's projections of the states", "program": "our DFT code", "known_error": "In our tests on 61 crystals, our DFT code and VASP agreed within 0.05 eV on a centre and 1 point on a share nine times in ten, but another choice of orbitals often changes a share by 10 to 60% of itself, and typically moves a centre by 0.1 eV, or by 0.3 for an early metal's d and 0.7 for a metal's p."}, "notes": ["Our DFT code projects the states on free atoms' orbitals, made orthogonal by Löwdin's method, and our own script averages over energy, so counts and shares are approximate.", "A shell's centre is the mean energy of the middle 80% of its filled states, over all its element's atoms, and its marks are the means around their 10% and 90% points. Its count includes its share of the bonds, so a formally empty shell has one too.", "Energies are from the Fermi level, and states are counted down to −17 eV. A shell may have gaps between its marks, so its centre is a mean and needn't be a level. Weight in a distant band can pull a mark far out, and the centre too.", "Densities of states are of both spins, and are converged to about 5%, except beside narrow peaks and in dips. Those at the Fermi level are averaged over about 0.1 eV, so beside a steep edge they take in its tail.", "The rest of the states lies in shells that aren't named, such as most elements' outer s, or in no orbital, as between the atoms. Most metals' empty p shells aren't projected on, so their neighbours' counts and shares take in part of that weight.", "These states are calculated without spin–orbit coupling, which would split Hg 5d and Se 4p."], "caution": "Some of these results are doubtful; see the notes after them.", "structure": {"cell": {"a": 4.323, "c": 30.367}, "sites": [["Mg", "2a", 0, 0, 0], ["Hg", "4e", 0, 0, 0.199], ["Hg", "4e", 0, 0, 0.403], ["Se", "2c", 0, 0.5, 0.25], ["Se", "4f", 0, 0.5, 0.0457], ["Se", "4f", 0, 0.5, 0.6481]], "relaxed_in": "r²SCAN+rVV10", "starting_structure": "a calculated one, made by putting other elements into a structure from the Materials Project or the Crystallography Open Database and relaxing it with the learned potential PET-OMat"}, "values": {"filled_shells": {"Hg 5d": {"electrons_per_atom": 10.0, "centre_eV": -6.54, "lower_mark_eV": -6.9, "upper_mark_eV": -5.3}, "Se 4p": {"electrons_per_atom": 5.0, "centre_eV": -2.4, "lower_mark_eV": -5.9, "upper_mark_eV": -0.8}}, "states_at_the_fermi_level_per_eV_per_atom": 0.002, "mean_states_per_eV_per_atom_in_ranges_from_the_fermi_level": {"−1.5 to 0 eV": 0.61, "−0.3 to 0 eV": 0.16, "0 to 0.3 eV": 0.001, "0 to 1.5 eV": 0.018}, "shares_at_the_fermi_level_percent": {"Se 4p": 86, "Hg 5d": 12, "the rest": 3}, "states_at_the_fermi_level_per_eV_per_atom_of_its_element": {"Hg 5d": 0.001, "Se 4p": 0.004}}, "ground_state": {"method": "r²SCAN+rVV10", "program": "our DFT code", "energy_above_hull_meV_per_atom": 31, "magnetic_order": "none"}, "notes_on_the_results": {"notes": ["Averaged over about 0.1 eV, the curve that gives the ranges' means has 0.034 at its own Fermi level, so the figures at the Fermi level depend much on how the states are smeared and sampled.", "Within 1.5 eV of the Fermi level the density of states, per eV and atom and averaged over about 0.1 eV, is highest (0.96) at −1.30 eV. It stays above half of that from −2.73 to −0.58 eV. Unaveraged, it is under 0.002, as in a gap or a very light band, from about +0.02 to +0.37 eV.", "The remaining notes are on the crystal's structure and ground state.", "The ground state's bands, in r²SCAN+rVV10, touch or overlap only slightly, and that functional can close a real gap."]}, "run_times": {"this_property": ["Our DFT code, r²SCAN+rVV10 single point with density of states (10 atoms, 8×8×8 k-mesh, 15×15×15 k-mesh for the density of states): 77 s on 16 vCPUs (AMD EPYC)."]}}